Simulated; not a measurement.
{"formula": "Ba8Au2Zn", "space_group": "P1", "property": "magnetic ground state among collinear orders", "method": {"name": "r²SCAN", "program": "dft", "known_error": "On metals with no moment on V to Ni or in an f shell in our tests, it told rightly whether a magnet has a net moment or is an antiferromagnet in 4 of 7, gave moments to 7 of 18 that have no magnetic order, and made weak magnets' moments several times too large. Its competing phases and elements may have used any of our builds. Put on one zero, their energies agreed within 0.13 meV per atom in nine of ten, but about one magnetic run in fifty ended in another state."}, "notes": ["The moments are spins alone, and a site's is that within a sphere whose radius is about 0.4 of its atom's shortest bond.", "A label such as Ba1 counts that element's sites, in the structure's order.", "The values with spin–orbit coupling rest on a further run, with no atom moved and the spins started along c. All the others leave it out."], "caution": "Some of these results are doubtful; see the notes after them.", "structure": {"cell": {"a": 7.94, "b": 8.439, "c": 16.467, "alpha": 97.76, "beta": 100.79, "gamma": 95.73}, "sites": [["Ba", "1a", 0, 0, 0], ["Ba", "1a", 0.0043, 0.4945, 0.6188], ["Ba", "1a", 0.3864, 0.8926, 0.5901], ["Ba", "1a", 0.3933, 0.3692, 0.9541], ["Ba", "1a", 0.4235, 0.0555, 0.3665], ["Ba", "1a", 0.4291, 0.5403, 0.2287], ["Ba", "1a", 0.4802, 0.3511, 0.714], ["Ba", "1a", 0.4896, 0.8602, 0.8507], ["Ba", "1a", 0.499, 0.0012, 0.1216], ["Ba", "1a", 0.5081, 0.5057, 0.4901], ["Ba", "1a", 0.8906, 0.3985, 0.085], ["Ba", "1a", 0.8952, 0.8917, 0.464], ["Ba", "1a", 0.9305, 0.5582, 0.8659], ["Ba", "1a", 0.9366, 0.0365, 0.7341], ["Ba", "1a", 0.9672, 0.8521, 0.2216], ["Ba", "1a", 0.9818, 0.3659, 0.3486], ["Au", "1a", 0.1813, 0.1871, 0.1949], ["Au", "1a", 0.2218, 0.7177, 0.3866], ["Au", "1a", 0.6904, 0.686, 0.6919], ["Au", "1a", 0.7315, 0.2152, 0.8845], ["Zn", "1a", 0.214, 0.2127, 0.5215], ["Zn", "1a", 0.6981, 0.7058, 0.0247]], "relaxed_in": "r²SCAN", "starting_structure": "a calculated one from the Alexandria database"}, "values": {"magnetic_order": "ferromagnetic", "kind_of_order_is_decided_in_this_method": false, "net_moment_μB_per_formula_unit": 0.34, "magnetisation_T": 0.007, "site_moments_μB": {"Ba1": 0.05, "Au3": -0.03, "Zn2": -0.06, "Zn1": 0.22}, "spin_polarisation_at_fermi_level_percent": -4, "with_spin_orbit": {"sizes_of_spin_moments_μB": {"Zn": {"from": 0.06, "to": 0.22}}, "net_spin_moment_μB_per_formula_unit": 0.35}, "without_it_on_the_same_k_points": {"sizes_of_spin_moments_μB": {"Zn": {"from": 0.04, "to": 0.2}}, "net_spin_moment_μB_per_formula_unit": 0.26}}, "ground_state": {"method": "r²SCAN", "program": "dft", "energy_above_hull_meV_per_atom": 60}, "notes_on_the_results": {"notes": ["By their coarse meshes of k-points, the list's energies can be several meV off.", "The polarisation is averaged over about 0.1 eV, and is negative since it favours the minority spin.", "The crystal's relaxation began in space group Cm with 11 atoms in the primitive cell, and didn't keep that symmetry.", "The magnetic order is undecided, since the orders that were compared may have ended in different structures or states. The values are for the one that ends lowest. DFT often gives a metal weak moments that the real one lacks, so this one's may not be real.", "This is the lowest state found from 12 collinear starts. The list's distances and energies, per magnetic atom, are from rougher runs with fewer k-points, on one structure from earlier in the search, far from the final one. With the two compared states relaxed and with the full k-points, the best other state lies 407 meV per magnetic atom higher. The list leaves out further states, from −54 up. The atoms that count as magnetic here are half of the Zn.", "The spins lie far apart for so large a coupling. So the final difference probably comes from a distortion or a state that only one of the orders reached."]}}